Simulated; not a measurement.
{"formula": "Na2ReF6", "space_group": "P4_2/mnm", "property": "refractive index and optical absorption", "method": {"name": "r²SCAN by independent particles, moved to HSE06's gap, without excitons, local fields, phonons or spin–orbit coupling", "program": "dft", "known_error": "We have no test on magnets, and in our tests on 54 other crystals with direct gaps over 1.2 eV, it missed the refractive index measured below the gap by 3% on average."}, "notes": ["In a magnet one shift for all transitions is crude, and those within an ion's own shell, which colour many such crystals, are missing. If p, d or f levels of Re form a band edge, spin–orbit coupling mixes them, which can brighten a weak or forbidden transition, though not one that parity forbids.", "Spin–orbit coupling, which is left out, may change the gap and this spectrum.", "The onsets share the error of HSE06's gap. In our one test on a magnet of a 4d or 5d metal HSE06's gap was about 2 eV wider than the measured one, and in 44 magnetic insulators of 3d metals it missed by 0.7 eV on average.", "The remaining notes are on the crystal's structure and ground state.", "With spin–orbit coupling a gap in r²SCAN is usually too narrow, so it needn't be nearer the real one than the gap without.", "The magnetic orders were compared without spin–orbit coupling, which is strong on Re, and can change which is lowest.", "r²SCAN can choose the wrong magnetic order, or give one to a crystal that really has none."], "caution": "The crystal's structure or ground state is in some doubt; see the notes after the results.", "values": {"refractive_index_at_long_wavelengths": 1.47, "electronic_permittivity": 2.15, "refractive_index_at_589_nm": 1.48, "refractive_index_at_589_nm_by_polarisation": {"across c": 1.47, "along c": 1.49}, "birefringence_at_long_wavelengths": 0.022, "birefringence_at_589_nm": 0.023, "abbe_number": 69, "onset_of_direct_absorption_at_1_per_μm_eV": 6.0, "onset_above_band_gap_eV": 1.95, "onset_of_direct_absorption_at_10_per_μm_eV": 8.16, "direct_absorption_at_589_nm_per_μm": 0, "efficiency_of_an_ideal_solar_cell_0.5_μm_thick_by_direct_absorption_percent": 0.0}, "structure": {"cell": {"a": 5.007, "c": 10.098}, "sites": [["Na", "4e", 0, 0, 0.3359], ["Re", "2a", 0, 0, 0], ["F", "4f", 0.2773, 0.2773, 0], ["F", "8j", 0.316, 0.316, 0.3545]], "relaxed_in": "r²SCAN", "starting_structure": "a calculated one from the Open Quantum Materials Database"}, "ground_state": {"method": "r²SCAN", "program": "dft", "energy_above_hull_meV_per_atom": 0, "magnetic_order": "ferromagnetic", "kind_of_order_is_decided_in_this_method": false}, "notes_on_the_results": {"notes": ["Every transition is moved up by 1.35 eV, which makes the least direct gap 5.43 eV, as in HSE06. The band gap in HSE06 is 4.05 eV, and without a phonon or the flip of a spin nothing is absorbed between the two.", "The transition across r²SCAN's least direct gap, at Γ, is forbidden or nearly so: its Kane energy 2|p|²/m is under 0.01 eV. The first transition at that point whose mean Kane energy is 1 eV or more lies 2.99 eV higher.", "Direct absorption that is under 1 per μm, but can still matter in a thick piece, begins at the least direct gap of 5.43 eV.", "The polarisations' onsets lie close together: their spread, from where one reaches 1 per μm to where all do, is 0.02 eV.", "Up to 12 eV, the mean ε₂, smoothed by 0.1 eV, has peaks of 2.9 at 8.4 eV, 0.32 at 9.6 eV, 2.6 at 10.7 eV and 4.3 at 11.4 eV.", "The remaining notes are on the crystal's structure and ground state.", "The magnetic order is undecided, since the lowest states are too close to rank with confidence.", "Without a U, the gap in r²SCAN of a compound with moments on an open d shell can be several times too narrow."]}, "run_times": {"this_property": ["HSE06 single point (18 atoms, 32 k-points, spin-polarised): 19 s on 16 vCPUs (AMD EPYC).", "r²SCAN single point with independent-particle optics (18 atoms, 144 k-points, 143 bands, k·p interpolation between the k-points, spin-polarised): 1.7 min on 4 vCPUs (Intel Xeon).", "r²SCAN single point with independent-particle optics (18 atoms, 144 k-points, 1 k-point for the optics, 42 empty bands, spin-polarised): 78 s on 4 vCPUs (Intel Xeon).", "Together these used 17 vCPU-minutes."]}}